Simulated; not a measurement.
{"subject": "Segregation of Sn to the coincidence interface of Mo(110) with Ti-terminated TiN(111)", "series": ["Guests at the coincidence interface of Mo(110) with Ti-terminated TiN(111), in which the guest changes", "Sn at the interfaces of Mo (bcc), in which the other material or the faces that meet changes"], "method": "Plane-wave PAW r²SCAN, at a cutoff of 510 eV, with no spin–orbit coupling, zero-point energy or entropy. The periodic cell has 175 sites and one guest for every 0.98 nm² of the interface, 7.7 Å from its images. Its size is fixed, and its second interface, whose atoms are held, is 13.5 Å away across the Mo. The learned potential PET-MAD proposed forms at the interface from 43 starts. r²SCAN relaxed 7 of those forms, mostly the likeliest to be lowest. The perfect crystal, in a cell of 128 sites, was searched likewise. The starts had the guest both on sites and in holes, and an atom that it replaces goes to the perfect crystal. A guest beside a vacancy wasn't tried, and a large one may lie lower there. Nor was it tried on the sites of the TiN or inside that, where it may lie lower. Relaxations ran to 0.015 eV/Å, looser than the program's default, on 4 k-points with a Gaussian smearing of 0.25 eV. Each energy is a single point on 24 k-points, at a smearing of 0.15 eV, with a search for lower electronic states, extrapolated to no smearing. In those the program solves a few k-points and interpolates to the rest, which isn't its default, and the search's trials take a coarser mesh. The other cells' meshes are about as dense. The other methods are such single points on r²SCAN's lowest structures, scaled to their own volume of Mo: PBEsol (480 eV, lengths × 0.9932) and RPBE (480 eV, lengths × 1.008). Neighbours are an element's atoms up to 1.25 times as far as its nearest. A segregation energy is a form's energy less that of the guest's lowest form in the perfect crystal, so a negative one means that the interface binds it. Whether the guest would dissolve or precipitate isn't tested.", "known_errors": "In our tests on 6 cases at interfaces, twice the area moved the lowest segregation energy by 0.04 eV on average (8% of the mean size, and at most 0.11 eV), and the change in the work of separation by 0.07 eV on average (8% of the mean size, and at most 0.18 eV). Harder searches on other potentials found a form over 0.05 eV lower, in the bulk or at the interface, in none of 20 random cases, and on the faces in 4 of 20. None of those tests had a compound wire or SiO2. ", "lab_check": "Too few measurements could be compared to pass or fail our segregation energies at interfaces. Against the only one, a loosely measured enthalpy at Al's interface with Al₂O₃, r²SCAN bound the guest too weakly, by 57% of the measured size.", "clean_interface": {"method": "r²SCAN", "surface_cells_of_wire_and_partner": [14, 13], "angle_between_their_shortest_lattice_vectors_deg": 0.8, "wire_strain_percent": 0, "partner_principal_strains_percent": [0.2, -2.7], "wire_thickness_A": 13.5, "partner_thickness_A": 9.7, "wire_atoms_in_a_full_layer": 14, "wire_atoms_added_at_the_interface": 0, "wires_outer_layers": [{"atoms": 14, "spacing_from_the_partners_first_layer_A": 2.35}], "pairs_across_the_interface": {"Mo-N": {"shortest_A": 3.59}, "Mo-Ti": {"shortest_A": 2.71, "within_3.77_A": {"pairs_per_nm2": 51.9, "mean_A": 3.07}}}, "work_of_separation_J_m2": 5.09, "work_of_parting_one_layer_within_the_wire_J_m2": 6.05, "found_by": "learned potentials' searches over translations and the number of the wire's atoms, with the lowest forms relaxed in r²SCAN. The orientation and termination were chosen, and the interface was kept sharp."}, "in_the_perfect_crystal": [{"form": "in place of Mo", "r²SCAN": {"site_without_the_guest": {"neighbours": "14 Mo at a mean 2.91 Å", "Voronoi_volume_A3": 15.6}, "guest_to_neighbours_A": {"Mo": [2.8, 2.8, 2.8, 2.8, 2.8, 2.8, 2.8, 2.8, 3.14, 3.14, 3.14, 3.14, 3.14, 3.14]}, "guest_Voronoi_volume_A3": 16.5, "largest_move_of_the_host_A": 0.07, "guest_Bader_charge_e": -0.22, "guest_Hirshfeld_moment_muB": 0.0}, "PBEsol": {"guest_Hirshfeld_moment_muB": 0.0}, "RPBE": {"guest_Hirshfeld_moment_muB": 0.0}}], "at_the_interface": [{"form": "in place of Mo, 1.2 Å from the plane", "such_places_per_nm2": 1.02, "r²SCAN": {"site_without_the_guest": {"neighbours": "10 Mo at a mean 2.89 Å and 3 Ti at a mean 2.92 Å", "Voronoi_volume_A3": 16.2}, "guest_to_neighbours_A": {"Ti": [2.76, 2.94, 2.97], "Mo": [2.79, 2.81, 2.82, 2.83, 2.85, 2.88, 3.07, 3.15, 3.18, 3.2], "N": [3.75, 3.84, 3.99]}, "guest_Voronoi_volume_A3": 17.1, "largest_move_of_the_host_A": 0.11, "guest_Bader_charge_e": -0.64, "guest_Hirshfeld_moment_muB": 0.0, "segregation_energy_eV": -0.75}, "PBEsol": {"guest_Hirshfeld_moment_muB": 0.0}, "RPBE": {"guest_Hirshfeld_moment_muB": 0.0}}, {"form": "in place of Mo, 1.2 Å from the plane", "such_places_per_nm2": 1.02, "r²SCAN": {"site_without_the_guest": {"neighbours": "10 Mo at a mean 2.90 Å and 3 Ti at a mean 2.94 Å", "Voronoi_volume_A3": 16.3}, "guest_to_neighbours_A": {"Ti": [2.77, 2.88, 3.06], "Mo": [2.8, 2.81, 2.82, 2.83, 2.85, 2.89, 3.1, 3.17, 3.17, 3.21], "N": [3.69, 3.92, 3.99]}, "guest_Voronoi_volume_A3": 17.2, "largest_move_of_the_host_A": 0.15, "guest_Bader_charge_e": -0.63, "guest_Hirshfeld_moment_muB": 0.0, "segregation_energy_eV": -0.74}}, {"form": "in place of Mo, 1.2 Å from the plane", "such_places_per_nm2": 1.02, "r²SCAN": {"site_without_the_guest": {"neighbours": "10 Mo at a mean 2.89 Å, 3 Ti at a mean 2.97 Å and 3 N at a mean 4.15 Å", "Voronoi_volume_A3": 16.2}, "guest_to_neighbours_A": {"Ti": [2.74, 3.0, 3.07], "Mo": [2.78, 2.79, 2.79, 2.8, 2.85, 2.87, 3.13, 3.16, 3.16, 3.23], "N": [3.5, 4.32]}, "guest_Voronoi_volume_A3": 17.2, "largest_move_of_the_host_A": 0.14, "guest_Bader_charge_e": -0.58, "guest_Hirshfeld_moment_muB": 0.0, "segregation_energy_eV": -0.69}}, {"form": "in place of Mo, 1.2 Å from the plane (the roomiest site)", "such_places_per_nm2": 1.02, "r²SCAN": {"site_without_the_guest": {"neighbours": "10 Mo at a mean 2.91 Å, 3 Ti at a mean 2.97 Å and 3 N at a mean 3.97 Å", "Voronoi_volume_A3": 16.5}, "guest_to_neighbours_A": {"Ti": [2.79, 2.83, 3.19], "Mo": [2.81, 2.81, 2.83, 2.83, 2.84, 2.89, 3.12, 3.16, 3.19, 3.22], "N": [3.62, 4.02, 4.03]}, "guest_Voronoi_volume_A3": 17.4, "largest_move_of_the_host_A": 0.18, "guest_Bader_charge_e": -0.62, "guest_Hirshfeld_moment_muB": 0.0, "segregation_energy_eV": -0.69}}, {"form": "in place of Mo, 1.2 Å from the plane", "such_places_per_nm2": 1.02, "r²SCAN": {"site_without_the_guest": {"neighbours": "10 Mo at a mean 2.90 Å, 3 Ti at a mean 2.98 Å and 3 N at a mean 4.08 Å", "Voronoi_volume_A3": 16.4}, "guest_to_neighbours_A": {"Ti": [2.75, 2.93, 3.18], "Mo": [2.79, 2.8, 2.8, 2.82, 2.85, 2.86, 3.16, 3.16, 3.16, 3.22], "N": [3.51, 4.24]}, "guest_Voronoi_volume_A3": 17.3, "largest_move_of_the_host_A": 0.18, "guest_Bader_charge_e": -0.58, "guest_Hirshfeld_moment_muB": 0.0, "segregation_energy_eV": -0.66}}, {"form": "in place of Mo, 1.2 Å from the plane", "such_places_per_nm2": 1.02, "r²SCAN": {"site_without_the_guest": {"neighbours": "10 Mo at a mean 2.91 Å, 4 Ti at a mean 3.13 Å and 3 N at a mean 4.01 Å", "Voronoi_volume_A3": 16.5}, "guest_to_neighbours_A": {"Ti": [2.78, 2.84, 3.42, 3.44], "Mo": [2.82, 2.82, 2.83, 2.83, 2.83, 2.86, 3.16, 3.17, 3.2, 3.2], "N": [3.55, 4.09, 4.19]}, "guest_Voronoi_volume_A3": 17.5, "largest_move_of_the_host_A": 0.15, "guest_Bader_charge_e": -0.6, "guest_Hirshfeld_moment_muB": 0.0, "segregation_energy_eV": -0.63}}, {"form": "in place of Mo, 3.4 Å from the plane (the tightest site)", "such_places_per_nm2": 1.02, "r²SCAN": {"site_without_the_guest": {"neighbours": "14 Mo at a mean 2.90 Å", "Voronoi_volume_A3": 15.5}, "guest_to_neighbours_A": {"Mo": [2.76, 2.79, 2.8, 2.8, 2.81, 2.81, 2.81, 2.82, 3.08, 3.12, 3.12, 3.13, 3.15, 3.16]}, "guest_Voronoi_volume_A3": 16.5, "largest_move_of_the_host_A": 0.13, "guest_Bader_charge_e": -0.22, "guest_Hirshfeld_moment_muB": 0.0, "segregation_energy_eV": 0.13}}], "lowest_form": {"segregation_energy_eV": {"r²SCAN": -0.75, "PBEsol": -0.74, "RPBE": -0.71}, "agreement": "The methods agree on the sign. In r²SCAN, PBEsol and RPBE the interface binds the guest. They span 0.04 eV, or 5% of the largest."}, "cohesion": {"method": "The cell is parted between its two materials by 13 Å of vacuum, with a dipole correction, and relaxed. The change in the work of separation is the guest's energy on the faces less that in its lowest form at the interface (Rice and Wang's measure), so a positive one strengthens it and a negative one embrittles it. This is ideal brittle parting, with no plasticity, and it matters only as far as the guest gathers there. r²SCAN relaxed 5 of the potential's forms on the faces. The two materials stay joined at the cell's second interface.", "lab_check": "This sort missed its lab check, of the sign of a guest's effect on adhesion. With the guest in the lowest form that counted on either face, r²SCAN (in some cases r²SCAN+rVV10) had the right sign in 12 of 13 cases where it lowers a measured adhesion, and in 6 of 11 where it raises one (3 of 11 before we found values on oxides' faces unsound, and stopped counting them). With the guest kept on the wire's face those were 9 of 13 and 9 of 11. Most of the measurements are loose, and a bare face can be far more reactive than a real one.", "doubts": ["Some of these results are doubtful; see the notes after them."], "with_the_guest_on_the_face_of_the_wire": {"form": "in place of Mo, 0.5 Å beyond the outermost plane of the face of Mo", "r²SCAN": {"site_without_the_guest": {"neighbours": "10 Mo at a mean 2.87 Å"}, "guest_off_that_site_A": 0.54, "guest_to_neighbours_A": {"Mo": [2.86, 2.86, 2.88, 2.88, 3.1, 3.1, 3.14, 3.14, 3.44, 3.45]}, "largest_move_of_the_host_A": 0.1, "guest_Bader_charge_e": -0.31, "guest_Hirshfeld_moment_muB": 0.0, "change_in_work_function_eV": -0.01, "segregation_energy_eV": -2.39}, "PBEsol": {"guest_Hirshfeld_moment_muB": 0.0}, "RPBE": {"guest_Hirshfeld_moment_muB": 0.0}, "change_in_work_of_separation_eV_per_guest": {"r²SCAN": -1.64, "PBEsol": -1.6, "RPBE": -1.6}, "at_this_coverage": {"r²SCAN": {"J_m2": -0.27, "percent_of_the_clean_work": -5.3}}, "agreement": "The methods agree on the sign. In r²SCAN, PBEsol and RPBE it lowers the work of separation of the interface. They span 0.04 eV, or 2% of the largest."}, "with_the_guest_on_the_face_of_the_other_material": {"form": "added, 2.3 Å beyond the outermost plane of the face of TiN", "r²SCAN": {"guest_to_neighbours_A": {"Ti": [2.83, 2.84, 2.86], "N": [3.78, 3.83, 3.85]}, "largest_move_of_the_host_A": 0.03, "guest_Bader_charge_e": -0.81, "guest_Hirshfeld_moment_muB": 0.28, "change_in_work_function_eV": 0.13, "segregation_energy_eV": -1.61}, "PBEsol": {"guest_Hirshfeld_moment_muB": 0.04}, "RPBE": {"guest_Hirshfeld_moment_muB": 0.1}, "change_in_work_of_separation_eV_per_guest": {"r²SCAN": -0.86, "PBEsol": -0.84, "RPBE": -1.08}, "at_this_coverage": {"r²SCAN": {"J_m2": -0.14, "percent_of_the_clean_work": -2.8}}, "agreement": "The methods agree on the sign. In r²SCAN, PBEsol and RPBE it lowers the work of this parting, which isn't the easiest. They span 0.24 eV, or 22% of the largest."}, "notes_on_the_results": {"doubts": ["In r²SCAN, PBEsol and RPBE, on the faces, the cell without the guest is magnetic, and the guest can change its moments."]}}, "structure": {"about": "The lowest form at the interface, relaxed in r²SCAN, in Å, from the guest outwards. The interface is normal to z.", "cell": [[7.276, 2.573, 0.0], [-1.819, 12.863, 0.0], [1.408, 1.398, 23.122]], "atoms": "Sn 0.00 0.00 0.00; Ti -0.12 1.46 2.33; Mo 1.03 -2.60 -0.09; Mo -0.88 -1.27 -2.34; Mo 2.82 0.00 -0.10; Mo -2.83 0.03 -0.09; Mo -0.94 2.69 -0.07; Mo 0.97 1.36 -2.34; Ti 1.48 -1.16 2.26; Ti -1.49 -1.16 2.30; Mo -1.76 -2.52 -0.07; Mo 1.80 2.59 -0.08; Mo -1.75 1.34 -2.29; Mo 1.87 -1.23 -2.28; N 1.38 0.58 3.44; N -1.58 0.58 3.45; Ti 2.86 1.43 2.29; N -0.03 -2.00 3.45; Ti -3.08 1.41 2.29; Ti 0.01 -3.73 2.25; Mo -3.59 -1.23 -2.30; Mo 0.08 -3.82 -2.29; Mo -3.61 2.64 -0.09; Mo 3.76 -2.51 -0.06; Mo 0.07 0.06 -4.54; Mo 0.08 3.93 -2.34; Ti -0.10 -0.28 4.67; N -0.23 3.14 3.47; Ti 1.22 3.98 2.29; Ti -1.77 3.97 2.29; N 2.89 -2.01 3.45; N -2.96 -2.00 3.45; Mo -0.78 -5.07 -0.06; Mo -2.65 -3.82 -2.28; Ti -2.89 -3.73 2.26; Ti 2.90 -3.74 2.26; Mo -2.66 0.06 -4.54; Mo 2.82 -3.81 -2.30; Mo 0.98 -2.52 -4.52; Mo -2.65 3.93 -2.33; Mo -0.84 2.63 -4.54; Mo 2.80 0.06 -4.53; Mo 1.01 5.23 -0.12; Mo 2.79 3.93 -2.34; Ti 1.29 2.28 4.68; N 2.73 3.14 3.45; Mo 1.98 -5.07 -0.08; Ti 2.83 -0.28 4.65; Ti -1.67 2.28 4.68; Mo -1.75 -2.52 -4.52; Mo -1.68 5.26 -0.11; Mo 1.89 2.63 -4.54; Ti -3.04 -0.28 4.67; Ti 1.42 -2.87 4.66; N -3.19 3.13 3.47; Ti -1.51 -2.86 4.66; N -1.47 -4.59 3.46; N 1.45 -4.59 3.46; N -0.18 1.41 5.92; N 1.39 -1.16 5.91; N -1.55 -1.16 5.92; Mo -3.56 2.62 -4.53; Mo 3.71 -2.51 -4.51; N 2.78 1.41 5.92; Ti -0.29 4.84 4.67; N 1.14 5.69 3.46; Mo 1.00 -6.37 -2.31; N -3.13 1.41 5.93; Mo -0.83 -5.09 -4.52; Ti -1.48 -6.31 2.26; N -1.80 5.69 3.47; Mo -0.84 -1.23 -6.75; Ti -0.39 6.55 2.27; Mo 0.98 1.35 -6.76; Mo 0.98 5.20 -4.54; Ti 4.35 -2.87 4.66; Mo -1.73 -6.37 -2.30; N -0.01 -3.73 5.91; Mo 1.90 -5.09 -4.53; Mo 1.89 -1.23 -6.75; Mo -1.75 1.35 -6.76; Mo -1.75 5.20 -4.54; Mo 1.91 6.50 -2.32; Ti -0.01 -5.45 4.66; N 4.37 -4.60 3.46; Ti 2.66 4.84 4.67; N 1.20 3.98 5.93; Ti 1.31 0.54 7.18; N -1.74 3.98 5.93; Ti 2.55 6.54 2.28; Ti -1.64 0.54 7.18; N 4.33 -1.16 5.91; Ti -0.06 -2.02 7.18; Ti -3.24 4.84 4.66; N 2.91 -3.73 5.92; Mo -3.57 -1.23 -6.75; Ti 2.92 -5.45 4.66; Mo 0.07 -3.80 -6.75; Mo 0.08 3.92 -6.77; Ti -0.24 3.11 7.18; Ti 2.89 -2.01 7.18; Ti -3.01 -2.02 7.17; Mo -2.57 -7.62 -0.09; Mo -2.66 -3.81 -6.75; Mo -4.47 1.35 -6.78; Mo 2.80 -3.80 -6.76; Mo -2.65 3.92 -6.78; Ti 2.69 3.11 7.18; N -0.13 -0.31 8.38; Ti -3.18 3.11 7.18; Ti -1.45 -4.59 7.19; Ti 1.48 -4.59 7.19; N -1.44 -6.30 5.92; N 1.22 2.25 8.40; N -0.33 6.56 5.93; N 2.84 -0.31 8.38; N -1.73 2.25 8.40; N -3.09 -0.32 8.39; Mo 0.09 0.06 -8.96; N 1.45 -2.87 8.38; N -1.49 -2.87 8.38; N 2.60 6.56 5.93; Ti 1.17 5.69 7.18; Mo -2.65 -7.66 -4.54; Ti -1.76 5.69 7.18; Mo 0.98 -6.37 -6.77; Mo 0.97 -2.51 -8.96; Mo -2.64 0.06 -8.98; Mo 2.80 0.06 -8.95; Mo -0.83 2.64 -9.00; Mo -1.75 -6.37 -6.76; Mo -1.75 -2.51 -8.95; Mo 1.91 2.64 -8.99; Mo 1.89 6.49 -6.77; Ti 4.41 -4.59 7.19; Ti -0.26 1.41 9.56; N -0.31 4.82 8.39; Ti 1.40 -1.14 9.55; Ti -1.58 -1.15 9.55; N 4.38 -2.87 8.38; N 0.03 -5.45 8.38; N 2.61 4.82 8.39; Ti 2.71 1.41 9.55; Mo -3.56 2.64 -9.00; Ti -3.22 1.40 9.57; N -3.23 4.83 8.38; Ti 0.04 -3.72 9.57; Mo -0.85 -5.09 -8.98; Ti 1.11 3.97 9.58; Mo 0.98 5.21 -9.01; Mo 1.88 -5.09 -8.99; Ti -1.81 3.97 9.58; Mo -1.76 5.21 -9.00; Ti 4.37 -1.14 9.56; Ti 2.96 -3.73 9.58; Mo -3.58 -5.09 -8.97; N 1.13 7.41 8.38; Mo -0.79 -1.21 -11.20; Mo 1.04 1.39 -11.19; Mo -1.68 1.39 -11.19; Mo 1.92 -1.23 -11.19; Ti -1.41 -6.30 9.58; Ti -0.34 6.55 9.58; Mo -3.51 -1.20 -11.20; Mo 0.01 -3.83 -11.17; Ti 2.56 6.55 9.58; Mo 0.11 3.95 -11.21; Mo -2.67 -3.82 -11.17; Mo -2.67 -7.66 -9.00; Mo -4.42 1.39 -11.20; Mo 2.72 -3.83 -11.18; Mo -2.65 3.93 -11.22; Mo 0.91 -6.39 -11.22; Mo -1.83 -6.40 -11.20; Mo 1.86 6.49 -11.22"}, "run_times": ["relaxations with the learned potential PET-MAD, which propose the guest's sites, 3 runs (128 to 175 atoms): 94 to 224 s each on 16 vCPUs (AMD EPYC, Intel Xeon).", "r²SCAN relaxation, 13 runs (128 to 175 atoms): 151 to 2,822 s each on 8 vCPUs (AMD EPYC, Intel Xeon).", "r²SCAN single point, with a search for lower electronic states, in the DFT code, 3 runs (128 to 175 atoms): 35 to 68 s each on one H200.", "r²SCAN single point, with a search for lower electronic states, in the DFT code, 8 runs (128 to 175 atoms): 487 to 3,486 s each on 16 vCPUs (AMD EPYC, Intel Xeon).", "PBEsol stresses of the perfect crystal, for its lattice, in the DFT code (1 atoms): 5 s on 16 vCPUs (AMD EPYC).", "PBEsol single point, with a search for lower electronic states, in the DFT code, 6 runs (128 to 176 atoms): 27 to 73 s each on one H100.", "PBEsol single point, with a search for lower electronic states, in the DFT code (128 atoms): 269 s on 16 vCPUs (AMD EPYC).", "RPBE stresses of the perfect crystal, for its lattice, in the DFT code (1 atoms): 4 s on 16 vCPUs (AMD EPYC).", "RPBE single point, with a search for lower electronic states, in the DFT code, 5 runs (128 to 176 atoms): 21 to 134 s each on one H100.", "RPBE single point, with a search for lower electronic states, in the DFT code (128 atoms): 164 s on 16 vCPUs (AMD EPYC).", "r²SCAN relaxation (175 atoms): 43 s on one H200.", "r²SCAN relaxation, 6 runs (175 to 176 atoms): 32 to 67 s each on one H100.", "r²SCAN single point, with a search for lower electronic states, in the DFT code, 2 runs (175 to 176 atoms): 67 to 83 s each on one H100.", "RPBE single point, with a search for lower electronic states, in the DFT code (175 atoms): 37 s on one H200."]}